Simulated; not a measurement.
{"formula": "CaPt3As", "space_group": "I4mm", "property": "orbital make-up of the electronic states", "method": {"name": "r²SCAN, with Löwdin's projections of the states", "program": "our DFT code", "known_error": "In our tests on 61 crystals, our DFT code and VASP agreed within 0.05 eV on a centre and 1 point on a share nine times in ten, but another choice of orbitals often changes a share by 10 to 60% of itself, and typically moves a centre by 0.1 eV, or by 0.3 for an early metal's d and 0.7 for a metal's p."}, "notes": ["Our DFT code projects the states on free atoms' orbitals, made orthogonal by Löwdin's method, and our own script averages over energy, so counts and shares are approximate.", "A shell's centre is the mean energy of the middle 80% of its filled states, over all its element's atoms, and its marks are the means around their 10% and 90% points. Its count includes its share of the bonds, so a formally empty shell has one too.", "Energies are from the Fermi level, and states are counted down to −12 eV, or −17 for As 4s and As 4p. A shell may have gaps between its marks, so its centre is a mean and needn't be a level. Weight in a distant band can pull a mark far out, and the centre too.", "Densities of states are of both spins, and are converged to about 5%, except beside narrow peaks and in dips. Those at the Fermi level are averaged over about 0.1 eV, so beside a steep edge they take in its tail.", "The rest of the states lies in shells that aren't named, such as most elements' outer s, or in no orbital, as between the atoms. Most metals' empty p shells aren't projected on, so their neighbours' counts and shares take in part of that weight.", "The empty d shell of Ca is projected on for the shares, and not for the counts.", "The d shell of Ca is wide enough to take in part of the neighbours' states, so its weight at the Fermi level can be too high.", "These states are calculated without spin–orbit coupling, which would split Pt 5d."], "structure": {"cell": {"a": 4.052, "c": 11.202}, "sites": [["Ca", "2a", 0, 0, 0], ["Pt", "2a", 0, 0, 0.4211], ["Pt", "4b", 0, 0.5, 0.2538], ["As", "2a", 0, 0, 0.6286]], "relaxed_in": "r²SCAN", "starting_structure": "a calculated one from the Alexandria database"}, "values": {"filled_shells": {"Pt 5d": {"electrons_per_atom": 9.0, "centre_eV": -3.56, "lower_mark_eV": -5.8, "upper_mark_eV": -1.6}, "As 4s": {"electrons_per_atom": 1.7, "centre_eV": -12.59, "lower_mark_eV": -13.5, "upper_mark_eV": -4.5}, "As 4p": {"electrons_per_atom": 3.6, "centre_eV": -5.33, "lower_mark_eV": -7.3, "upper_mark_eV": -1.2}}, "states_at_the_fermi_level_per_eV_per_atom": 0.56, "mean_states_per_eV_per_atom_in_ranges_from_the_fermi_level": {"−1.5 to 0 eV": 0.44, "−0.3 to 0 eV": 0.47, "0 to 0.3 eV": 0.51, "0 to 1.5 eV": 0.45}, "shares_at_the_fermi_level_percent": {"Pt 5d": 45, "As 4p": 17, "Ca 3d": 11, "As 4s": 3, "the rest": 24}, "states_at_the_fermi_level_per_eV_per_atom_of_its_element": {"Ca 3d": 0.32, "Pt 5d": 0.42, "As 4s": 0.082, "As 4p": 0.47}}, "ground_state": {"method": "r²SCAN", "program": "our DFT code", "energy_above_hull_meV_per_atom": 37, "magnetic_order": "none"}, "notes_on_the_results": {"notes": ["Within 1.5 eV of the Fermi level the density of states, per eV and atom and averaged over about 0.1 eV, is highest (0.93) at the lower end of that range. Within 1.5 eV of the Fermi level it is lowest (0.27) at −0.40 eV."]}, "run_times": {"this_property": ["Our DFT code, r²SCAN single point with density of states, 2 runs (5 atoms, 9×9×9 k-mesh, 17×17×17 k-mesh for the density of states): 99 s to 2.4 min each on 4 vCPUs (Intel Xeon).", "Of these, the runs added for the analysis of the shells (methods run: r²SCAN) used 9.5 vCPU-minutes.", "Of these, the runs added for the analysis of the Fermi level (methods run: r²SCAN) used 6.6 vCPU-minutes.", "A calculation may also rest on runs that weren't added for it."]}}